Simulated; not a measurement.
{"formula": "ZnRh2O4", "space_group": "Fd-3m", "property": "point defect", "of": {"defect": "V on Rh's site"}, "method": {"name": "r²SCAN supercell at one k-point, searched from several starting structures in PBEsol, relaxed in VASP, given its energies by single points in our DFT code, corrected for its size, and set against HSE06's band edges", "program": "VASP 6.6.1 for the supercells' structures, with our DFT code for their energies, our DFT code for the band edges and the permittivity, and pydefect 0.10.1 for the correction", "known_error": "Twenty-nine levels of Ti to Cu, nearly all in tetrahedral semiconductors, were 0.2 eV from measured ones on average, but both in gaps of over 3.5 eV were 0.8 too high; formation energies were 0.5 eV off for Schottky and Frenkel pairs, nearly all in halides, and a like calculation of neutral oxygen vacancies was 0.8 eV off. All those tests but the oxygen vacancies' had VASP's energies for the supercells, and not our DFT code's. The cells weren't relaxed again in our DFT code, which would usually change the energies only slightly. A capture's relaxation and emission peak are more sensitive to that."}, "notes": ["Where V has a partly filled d or f shell, its levels are less sure, since r²SCAN misplaces such a shell.", "The remaining notes are on the crystal's structure and ground state.", "The gap of an oxide of Zn, Cd, In or tetravalent Sn in r²SCAN is often half the real one."], "caution": "Some of these results are doubtful; see the notes after them.", "structure": {"origin_choice": 2, "cell": {"a": 8.521}, "sites": [["Zn", "8a", 0.125, 0.125, 0.125], ["Rh", "16d", 0.5, 0.5, 0.5], ["O", "32e", 0.2599, 0.2599, 0.2599]], "relaxed_in": "r²SCAN", "starting_structure": "a measured one from the Crystallography Open Database"}, "values": {"host_band_gap_eV": 2.9, "stable_charges": [2, 1, 0, -1], "transition_levels": [{"charges": "+2/+1", "above_valence_band_eV": 0.4, "below_conduction_band_eV": 2.5}, {"charges": "+1/0", "above_valence_band_eV": 1.32, "below_conduction_band_eV": 1.58}, {"charges": "0/-1", "above_valence_band_eV": 2.77, "below_conduction_band_eV": 0.13}], "formation_energy_with_fermi_level_at_valence_band_top_eV": {"+2": -1.03, "+1": -0.63, "0": 0.69, "-1": 3.47}, "formation_energy_with_fermi_level_in_mid_gap_eV": 0.69, "growth_for_these_energies": {"favours_the_defect": "most", "chemical_potentials_from_elements_at_0_K_eV": {"V": -5.09, "Rh": 0.0}, "in_equilibrium_with": ["elemental Rh", "solid RhVO₄ from our own calculations", "solid Zn₂V₂O₇ from the Materials Project"]}, "unpaired_electrons": {"+2": 0, "+1": 1, "0": 2, "-1": 3}, "capture_of_a_carrier": {"charge_before": 1, "captures": "electron", "zero_phonon_line_eV": 1.58, "relaxation_energy_eV": 0.28, "mean_phonon_energy_meV": 62, "huang_rhys_factor": null, "classical_barrier_to_nonradiative_capture_eV": null, "emission_peak_if_radiative_eV": 1.3, "emission_width_at_300_K_eV": 0.34}}, "ground_state": {"method": "r²SCAN", "program": "our DFT code", "energy_above_hull_meV_per_atom": 0, "magnetic_order": "none"}, "notes_on_the_results": {"notes": ["Charges from +2 to −4 were calculated, in a supercell of 84 atoms whose images lie 10.4 Å apart. There, at one mean-value k-point, away from Γ, VASP relaxed 36 defect structures with PBEsol, and then, with r²SCAN, the best at each charge that the defect held. A relaxation stops, often at its first step in the second functional, once it is predicted to gain under 4 meV more in the first or 8 meV in the second, and that gain is counted. One that runs out of steps may have up to 50 meV left. The size correction (after Kumagai and Oba) uses a static permittivity of 11.0.", "Aligned by the mean electrostatic potential, HSE06's valence-band top lies 1.01 eV below r²SCAN's, and its conduction-band bottom 0.55 eV above r²SCAN's, whose gap is 1.34 eV with the supercell's settings. Unless it is said below, a deep level stays put while those edges move, so its depth changes by that edge's shift.", "The formation energies and levels are from single points in our DFT code with r²SCAN, at the same k-point, on the structures that VASP relaxed: the perfect cell's and the defect's at charges of +2, +1, 0, −1, −2 and −4. The elements' energies are our DFT code's too, as the chemical potentials are. The structures, the spins, the orbitals that decide which states count and the relaxation that follows a capture are VASP's. So are r²SCAN's own gap and band edges above.", "At a charge of +2, it has 6 O at 1.91 to 2.03 Å, where Rh had 6 O at 2.05 Å, and lies 0.3 Å off the site. At a charge of +1, with one unpaired electron and 86% of the atoms' spin on one V, it has 6 O at 1.98 Å, where Rh had 6 O at 2.05 Å. At a charge of 0, with two unpaired electrons and 95% of the atoms' spin on one V, it has 6 O at 2.03 Å, where Rh had 6 O at 2.05 Å. At a charge of −1, with three unpaired electrons and 74% of the atoms' spin on one V, it has 6 O at 2.05 Å, where Rh had 6 O at 2.05 Å.", "At a charge of +1 the defect can capture an electron from the conduction-band bottom, which frees 1.58 eV. The atoms then move, by 1.0 amu^½ Å in mass-weighted distance, and give 0.28 eV to phonons, so the emission peaks at 1.30 eV. Of that relaxation, 0.09 eV is the correction for the cell's size, mostly for the ions' polarisation beyond it. The motion and its forces are only those within the cell. By the forces that set off that motion, the phonons' mean energy is 62 meV. That makes the band 0.31 eV wide at half its height in the cold, and 0.34 eV at 300 K. The classical barrier to capture and the Huang–Rhys factor are too sensitive to the small forces that were left on the initial structure to be given. Any error in HSE06's gap passes into these energies. Stiff modes rule the phonons' mean energy, so a Huang–Rhys factor made from it would be a lower bound. This isn't the light of a transition within V's own d or f shells, which wasn't calculated. In our tests in GaN, this method's emission peaks were 0.15 to 0.9 eV too low.", "These numbers aren't settled, and are only for information. With the Fermi level at the valence-band top, the formation energy came out at 16.68 eV at a charge of −4.", "With the Fermi level at the valence-band top, the formation energy is 8.99 eV at a charge of −2. By these runs that charge is never stable, and in a larger cell the defect may not keep it.", "O₂ is taken as no richer than at 1000 K and 1 bar, and all else is at 0 K. With the Fermi level less than 0.63 eV above the valence-band top its energy is below zero, so it would form until it had pushed the Fermi level back.", "The level (+2/+1) lies inside r²SCAN's own valence band, and would leave the gap if it moved with that edge to HSE06's. The level (0/−1) lies inside r²SCAN's own conduction band, and would leave the gap if it moved with that edge to HSE06's. Only the nearest neighbours are listed, so longer bonds may be left out. In such a compound of Rh, HSE06's gap may be too wide as well as too narrow, and the levels' depths err with it. The edges' error also passes into the formation energies of charged states, and of those with a shallow or localised carrier."]}, "run_times": {"this_property": ["Our DFT code, r²SCAN single point, 8 runs: from 4 s (14 atoms, 4×4×4 k-mesh) to 4.3 min (84 atoms, 1 k-point, spin-polarised, charged cell) on 4 vCPUs, summing to 14 min.", "Our DFT code, HSE06 single point with band energies (14 atoms, 5×5×5 k-mesh, bands at 3 k-points): 57 s on 16 vCPUs (AMD EPYC).", "Our DFT code, r²SCAN single point with band energies (14 atoms, 5×5×5 k-mesh, bands at 4 k-points): 7 s on 4 vCPUs (AMD EPYC).", "Our DFT code, r²SCAN DFPT Γ-point phonons, permittivity and Born charges with their ground state (14 atoms, 5×5×5 k-mesh, further k-points of its own for the field's response): 37 s on 16 vCPUs (AMD EPYC).", "pydefect, finite-size charge corrections, 38 runs: 1 to 4 s each on 4 vCPUs, summing to 98 s.", "Its runs, timed or not, include those on the perfect crystal, and any on an element, but not those behind its hull of competing phases."]}}